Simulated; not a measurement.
{"material": "amorphous Al₀.₉Mg₀.₁O₁.₄₅ on GaN", "family": "amorphous insulators on GaN and silicon carbide", "design": {"channel": "GaN", "host": "Al", "guest": "Mg", "share": 0.1, "nitrogen": 0}, "what": "one cell of amorphous Al₀.₉Mg₀.₁O₁.₄₅", "formula": "Al46Mg5O74", "method": "Quenched from the melt with the learned potential PET-MAD, which also gave the vibrations, and relaxed with its cell in r²SCAN (our DFT code). The gap with vibrations is from one snapshot, so its difference from the gap at rest is noisy. A gap is at Γ. It passes over one filled level for every 20 anions, and up to as many empty ones that are spread over fewer than ten atoms. Our DFT code is version 0.2.0, and VASP is version 6.6.1, in our patched build r10. PET-MAD gives forces in two ways, as the gradient of its energy and by a quicker direct prediction, which needn't agree with it. This cell was quenched with the gradient, and the glasses in the method's own check against measurements with the direct forces. The optical permittivity is from r²SCAN in VASP.", "check_against_measurements": {"summary": "Barriers for holes were compared with 18 photoemission values from three groups, mostly of simple oxides on GaN. A change of insulator within one group's values was 0.63 eV off, against 1.03 eV for predicting no change, but among the metal oxides alone it was hardly better than predicting no change. Barriers for electrons failed the same check (1.6 eV off, no better than no change), and oxynitrides, the interface's own dipole and the other properties are unchecked.", "properties": {"barrier for holes": {"bar": "missed, with an error in a change of 0.63 eV, where 0.5 was allowed and predicting no change gives 1.03", "least_change_taken_as_resolved": "0.65 eV"}}, "failed": {"barrier for electrons": "an error in a change of 1.63 eV, against a bar of 0.50 and 1.60 for predicting no change"}}, "known_limit": "Against 12 measured cases on GaN and SiC, ten of this method's conduction edges were within about 0.8 eV, as often high as low. MgO's was about 3 eV too low, and that of an oxide of Al and Ti 1.5 eV too high. So a change in the barrier for electrons between insulators was no better than predicting none.", "caveats": ["By our own rule, a cell is partly crystallised if its cations' strongest Bragg peak is over half a perfect crystal's. Glassy ones have 0.15 to 0.4 of it, and some lie between.", "The hybrid's gaps of these glasses can miss those of real films by about 2 eV either way. Silica's is 9.9 eV against a measured 8.9 (Afanas'ev and Stesmans, 2000), and MgO's barriers on GaN are 2.3 eV for holes and 0.1 for electrons, against a measured 1.2 and 2.8 (Supardan and colleagues, 2019)."], "quench_ps": 13.8, "partly_crystallised": false, "density_g_cm3": 2.797, "optical_permittivity_zz": 2.612, "gap_ev": {"r2scan": 4.044, "hse06": 5.125, "dielectric_dependent_pbe0": 7.181, "dielectric_dependent_pbe0_with_vibrations": 7.143}, "cations": {"Al": {"anions_around": 4.391, "median_bond_angstrom": 1.8}, "Mg": {"anions_around": 4.6, "median_bond_angstrom": 2.072}}, "largest_force_left_ev_angstrom": 0.012, "structure_from_learned_potential": {"lattice_angstrom": [[11.518, 0.0, 0.0], [0.0, 11.518, 0.0], [0.0, 0.0, 11.518]], "sites_fractional": [["Al", 0.4671, 0.5394, 0.454], ["O", 0.2547, 0.2907, 0.9413], ["O", 0.7128, 0.9116, 0.5506], ["O", 0.3321, 0.4932, 0.5175], ["Al", 0.1885, 0.2281, 0.639], ["Al", 0.6359, 0.6089, 0.9792], ["O", 0.9695, 0.7502, 0.7285], ["Al", 0.3264, 0.3479, 0.4518], ["Al", 0.7266, 0.5068, 0.5135], ["Al", 0.9034, 0.873, 0.7945], ["Al", 0.6432, 0.0207, 0.0347], ["O", 0.9356, 0.0393, 0.4723], ["O", 0.518, 0.724, 0.9297], ["O", 0.5442, 0.0505, 0.1425], ["O", 0.2686, 0.3528, 0.7129], ["Al", 0.0413, 0.5987, 0.1933], ["Al", 0.32, 0.2483, 0.8155], ["O", 0.3936, 0.5743, 0.738], ["Al", 0.8377, 0.922, 0.4675], ["Al", 0.2837, 0.4928, 0.6619], ["O", 0.6721, 0.176, 0.013], ["Al", 0.0294, 0.6022, 0.7545], ["O", 0.1701, 0.5385, 0.1127], ["O", 0.9657, 0.469, 0.1318], ["O", 0.7416, 0.7219, 0.935], ["O", 0.3638, 0.4774, 0.1923], ["O", 0.8794, 0.443, 0.4688], ["Mg", 0.2389, 0.9704, 0.4126], ["O", 0.5092, 0.7994, 0.513], ["O", 0.717, 0.3935, 0.6303], ["Mg", 0.7188, 0.6122, 0.2156], ["O", 0.1445, 0.6878, 0.2854], ["O", 0.182, 0.319, 0.5077], ["Al", 0.8684, 0.7398, 0.0271], ["O", 0.1775, 0.5965, 0.7028], ["O", 0.0919, 0.8863, 0.3639], ["O", 0.3514, 0.912, 0.9431], ["O", 0.1818, 0.8666, 0.1144], ["O", 0.2544, 0.0927, 0.0958], ["Al", 0.9955, 0.9986, 0.3228], ["Al", 0.4386, 0.608, 0.1921], ["O", 0.0389, 0.6294, 0.5106], ["O", 0.4756, 0.3987, 0.3905], ["Al", 0.6516, 0.7713, 0.5735], ["Al", 0.644, 0.8087, 0.8524], ["Al", 0.7411, 0.8768, 0.2221], ["Mg", 0.5622, 0.2488, 0.4447], ["Al", 0.4492, 0.9992, 0.8605], ["Al", 0.2855, 0.6854, 0.7689], ["Al", 0.3803, 0.7626, 0.9876], ["O", 0.1089, 0.2853, 0.163], ["O", 0.0454, 0.5498, 0.8889], ["O", 0.9803, 0.2579, 0.365], ["O", 0.9233, 0.8023, 0.4947], ["O", 0.4011, 0.2222, 0.4964], ["O", 0.5949, 0.1582, 0.5906], ["Al", 0.4178, 0.8788, 0.6122], ["O", 0.9611, 0.0032, 0.7295], ["O", 0.4336, 0.2686, 0.1102], ["Al", 0.8705, 0.29, 0.4676], ["Al", 0.3347, 0.1982, 0.0245], ["O", 0.694, 0.5007, 0.352], ["O", 0.4159, 0.1438, 0.9004], ["O", 0.757, 0.5401, 0.0556], ["O", 0.7716, 0.9719, 0.0969], ["Al", 0.9843, 0.1006, 0.609], ["Al", 0.1289, 0.6171, 0.9898], ["O", 0.631, 0.5332, 0.8361], ["Al", 0.9836, 0.3497, 0.2293], ["Al", 0.2091, 0.4214, 0.2056], ["O", 0.367, 0.9913, 0.5237], ["O", 0.3609, 0.725, 0.1352], ["O", 0.4634, 0.6453, 0.3424], ["O", 0.1449, 0.0972, 0.3197], ["Al", 0.9937, 0.5253, 0.4121], ["O", 0.0089, 0.6877, 0.0667], ["Al", 0.129, 0.1346, 0.1709], ["O", 0.5683, 0.5527, 0.5677], ["Al", 0.5671, 0.1969, 0.1256], ["Al", 0.7186, 0.2418, 0.644], ["O", 0.5868, 0.2901, 0.245], ["Al", 0.434, 0.3523, 0.243], ["Mg", 0.7848, 0.4665, 0.7811], ["O", 0.3393, 0.8553, 0.3287], ["O", 0.9984, 0.0475, 0.1651], ["Al", 0.9096, 0.6825, 0.5928], ["O", 0.1252, 0.1189, 0.541], ["Al", 0.2429, 0.7897, 0.2262], ["Al", 0.1202, 0.2127, 0.4161], ["O", 0.256, 0.6901, 0.9202], ["Al", 0.5459, 0.592, 0.7229], ["O", 0.5685, 0.5974, 0.1219], ["Al", 0.7151, 0.3599, 0.2927], ["O", 0.6133, 0.8376, 0.2919], ["O", 0.0853, 0.4529, 0.3109], ["O", 0.9041, 0.1201, 0.9396], ["O", 0.8245, 0.3288, 0.1896], ["Al", 0.0243, 0.0991, 0.8382], ["O", 0.7298, 0.2707, 0.4159], ["O", 0.904, 0.5493, 0.6872], ["Al", 0.4297, 0.1111, 0.5996], ["O", 0.1126, 0.0232, 0.9281], ["O", 0.7951, 0.752, 0.1599], ["O", 0.5864, 0.9497, 0.9135], ["O", 0.4888, 0.9877, 0.7089], ["Al", 0.9171, 0.0003, 0.0401], ["O", 0.3127, 0.1479, 0.6993], ["O", 0.595, 0.7411, 0.7153], ["O", 0.3234, 0.8082, 0.6997], ["Al", 0.4817, 0.804, 0.3581], ["O", 0.8234, 0.3552, 0.918], ["O", 0.2873, 0.3155, 0.3031], ["Al", 0.2201, 0.9637, 0.0121], ["O", 0.7582, 0.6591, 0.547], ["Mg", 0.6689, 0.0151, 0.6924], ["O", 0.754, 0.892, 0.7771], ["O", 0.922, 0.8719, 0.9517], ["Al", 0.0338, 0.7437, 0.3914], ["O", 0.9396, 0.6319, 0.3116], ["Al", 0.8458, 0.4233, 0.0545], ["Al", 0.7805, 0.2099, 0.9094], ["O", 0.8681, 0.2108, 0.5968], ["O", 0.0664, 0.1977, 0.7317], ["O", 0.8467, 0.9349, 0.3145], ["O", 0.7233, 0.1681, 0.7764]]}, "structure_after_r2scan": {"lattice_angstrom": [[11.149, 0.014, 0.273], [0.014, 11.723, 0.074], [0.273, 0.074, 11.576]], "sites_fractional": [["Al", 0.4677, 0.5402, 0.4536], ["O", 0.268, 0.303, 0.9369], ["O", 0.7113, 0.9106, 0.5487], ["O", 0.3268, 0.4981, 0.522], ["Al", 0.1939, 0.2263, 0.6327], ["Al", 0.6331, 0.6082, 0.9771], ["O", 0.9692, 0.7445, 0.73], ["Al", 0.321, 0.3554, 0.4621], ["Al", 0.7266, 0.5053, 0.5132], ["Al", 0.9073, 0.8707, 0.7897], ["Al", 0.6447, 0.0157, 0.0413], ["O", 0.942, 0.0362, 0.4662], ["O", 0.515, 0.7258, 0.9289], ["O", 0.5391, 0.046, 0.1507], ["O", 0.2781, 0.3493, 0.7061], ["Al", 0.0416, 0.6046, 0.1957], ["Al", 0.3259, 0.2489, 0.8106], ["O", 0.3914, 0.5759, 0.7395], ["Al", 0.844, 0.9192, 0.466], ["Al", 0.2826, 0.4928, 0.6688], ["O", 0.6699, 0.1707, 0.0184], ["Al", 0.0192, 0.5995, 0.7639], ["O", 0.1726, 0.5382, 0.1074], ["O", 0.9584, 0.4784, 0.1404], ["O", 0.744, 0.7194, 0.9315], ["O", 0.3611, 0.4739, 0.2025], ["O", 0.8803, 0.4435, 0.4701], ["Mg", 0.2427, 0.9794, 0.4172], ["O", 0.5064, 0.7936, 0.516], ["O", 0.7143, 0.3899, 0.6328], ["Mg", 0.7131, 0.6079, 0.2097], ["O", 0.1489, 0.6875, 0.2833], ["O", 0.1695, 0.3251, 0.514], ["Al", 0.8705, 0.7411, 0.0216], ["O", 0.1721, 0.5923, 0.7134], ["O", 0.103, 0.8846, 0.3553], ["O", 0.3469, 0.9127, 0.9398], ["O", 0.1783, 0.8799, 0.1212], ["O", 0.2516, 0.101, 0.0812], ["Al", 0.0049, 0.9987, 0.3149], ["Al", 0.4261, 0.6111, 0.1955], ["O", 0.0454, 0.6291, 0.5089], ["O", 0.4699, 0.3997, 0.3929], ["Al", 0.6533, 0.7702, 0.5712], ["Al", 0.6438, 0.8065, 0.8523], ["Al", 0.75, 0.871, 0.2225], ["Mg", 0.5597, 0.2498, 0.4485], ["Al", 0.4541, 0.0005, 0.8635], ["Al", 0.2812, 0.6861, 0.7688], ["Al", 0.3727, 0.7654, 0.989], ["O", 0.1134, 0.2937, 0.1585], ["O", 0.0257, 0.549, 0.9003], ["O", 0.9875, 0.2628, 0.3609], ["O", 0.9313, 0.804, 0.5023], ["O", 0.3922, 0.2259, 0.5063], ["O", 0.5924, 0.1583, 0.5929], ["Al", 0.4168, 0.8799, 0.615], ["O", 0.9701, 0.9979, 0.7204], ["O", 0.4311, 0.2662, 0.1186], ["Al", 0.875, 0.2928, 0.4674], ["Al", 0.3419, 0.207, 0.0189], ["O", 0.6921, 0.4968, 0.3499], ["O", 0.423, 0.1457, 0.8959], ["O", 0.7524, 0.5345, 0.0496], ["O", 0.7779, 0.9675, 0.0983], ["Al", 0.9913, 0.0983, 0.5984], ["Al", 0.1246, 0.6134, 0.9884], ["O", 0.6271, 0.5323, 0.8368], ["Al", 0.9812, 0.3554, 0.2297], ["Al", 0.207, 0.4238, 0.2013], ["O", 0.3744, 0.9933, 0.5256], ["O", 0.353, 0.7293, 0.137], ["O", 0.4582, 0.6454, 0.3433], ["O", 0.1471, 0.0998, 0.3105], ["Al", 0.9969, 0.5291, 0.4136], ["O", 0.0127, 0.6929, 0.0693], ["Al", 0.1268, 0.1436, 0.1658], ["O", 0.5676, 0.5488, 0.567], ["Al", 0.5654, 0.189, 0.1366], ["Al", 0.7164, 0.241, 0.6461], ["O", 0.5834, 0.2812, 0.2545], ["Al", 0.4297, 0.3479, 0.2504], ["Mg", 0.7814, 0.4586, 0.7824], ["O", 0.3414, 0.8598, 0.3318], ["O", 0.9979, 0.0545, 0.1602], ["Al", 0.913, 0.68, 0.595], ["O", 0.1404, 0.1201, 0.528], ["Al", 0.2365, 0.805, 0.2339], ["Al", 0.1386, 0.223, 0.4023], ["O", 0.2505, 0.6922, 0.9201], ["Al", 0.548, 0.592, 0.7225], ["O", 0.5604, 0.5995, 0.1202], ["Al", 0.7141, 0.3579, 0.2922], ["O", 0.6182, 0.8352, 0.2977], ["O", 0.0861, 0.4576, 0.3076], ["O", 0.8986, 0.1152, 0.9305], ["O", 0.8255, 0.3252, 0.1845], ["Al", 0.0227, 0.0935, 0.8284], ["O", 0.7316, 0.2746, 0.4172], ["O", 0.9007, 0.5477, 0.6892], ["Al", 0.4297, 0.1097, 0.6025], ["O", 0.0981, 0.0208, 0.9336], ["O", 0.7936, 0.7463, 0.1558], ["O", 0.589, 0.9477, 0.9204], ["O", 0.4901, 0.9822, 0.7119], ["Al", 0.931, 0.9995, 0.0306], ["O", 0.3094, 0.1433, 0.7058], ["O", 0.5978, 0.738, 0.7149], ["O", 0.3119, 0.8087, 0.6972], ["Al", 0.4812, 0.8009, 0.3625], ["O", 0.8256, 0.3512, 0.9183], ["O", 0.2763, 0.3085, 0.3167], ["Al", 0.2159, 0.9699, 0.0123], ["O", 0.7614, 0.6566, 0.5435], ["Mg", 0.6732, 0.0133, 0.6899], ["O", 0.7551, 0.8906, 0.7724], ["O", 0.9248, 0.8697, 0.9445], ["Al", 0.0378, 0.7444, 0.3923], ["O", 0.9386, 0.6365, 0.319], ["Al", 0.8509, 0.4253, 0.0493], ["Al", 0.7774, 0.2093, 0.909], ["O", 0.8694, 0.2063, 0.5914], ["O", 0.0652, 0.1936, 0.7236], ["O", 0.8582, 0.9238, 0.313], ["O", 0.7183, 0.1695, 0.7782]]}, "run_times": ["r²SCAN and HSE06 on the channel's crystal in our DFT code (4 atoms): 11 s on 16 vCPUs (Intel Xeon).", "melt and quench of the insulator on the channel with PET-MAD, 10 runs (307 atoms): 733 to 1,926 s each on 16 vCPUs (AMD EPYC, Intel Xeon).", "r²SCAN relaxation of the stack in our DFT code, 10 runs (397 atoms): 263 to 582 s each on 16 vCPUs (AMD EPYC, Intel Xeon).", "melt, quench and vibrations of the glass with PET-MAD, on its energy's gradient, 6 runs (125 atoms): 2,507 to 2,859 s each on 4 vCPUs (Intel Xeon).", "r²SCAN relaxation of the glass in our DFT code, 6 runs (125 atoms): 58 to 301 s each on 16 vCPUs (AMD EPYC, Intel Xeon).", "levels of the glass in our DFT code, once with HSE06 and twice with dielectric-dependent PBE0, 6 runs (125 atoms): 125 to 426 s each on 16 vCPUs (AMD EPYC, Intel Xeon)."]}